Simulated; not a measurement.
{"formula": "La4PtSe2S", "space_group": "P2/m", "property": "band gap", "method": {"name": "HSE06, without phonons or spin–orbit coupling", "program": "dft", "known_error": "In our tests HSE06 closed several narrow gaps, of up to 0.3 eV, and an optical one of 0.75 eV. A zero can also be false where the real crystal has a lower symmetry."}, "notes": ["The calculation keeps the crystal's symmetry, so it could miss a gap that needs orbitals or charges to order, or atoms to pair."], "structure": {"cell": {"a": 7.452, "b": 4.182, "c": 7.525, "beta": 109.99}, "sites": [["La", "2m", 0.2594, 0, 0.757], ["La", "2n", 0.2371, 0.5, 0.2313], ["Pt", "1a", 0, 0, 0], ["Se", "1f", 0, 0.5, 0.5], ["Se", "1g", 0.5, 0, 0.5], ["S", "1e", 0.5, 0.5, 0]], "relaxed_in": "r²SCAN+rVV10", "starting_structure": "a calculated one from the Alexandria database"}, "values": {"band_gap_eV": 0.0, "band_gap_with_spin_orbit_eV": null}, "ground_state": {"method": "r²SCAN+rVV10", "program": "dft", "energy_above_hull_meV_per_atom": 33, "band_gap_eV": 0.0, "band_gap_with_spin_orbit_eV": 0.0, "magnetic_order": "none"}, "notes_on_the_results": {"notes": ["HSE06 with spin–orbit coupling wasn't run, since so plain a metal would have no gap with it either."]}, "run_times": {"this_property": ["HSE06 single point with band energies (8 atoms, 80 k-points, bands at 11 k-points): 34 s on 16 vCPUs (AMD EPYC).", "HSE06 single point (8 atoms, 80 k-points): 29 s on 16 vCPUs (AMD EPYC).", "Together these used 17 vCPU-minutes."]}}